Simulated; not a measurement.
{"formula": "Ba3Zn4In2", "space_group": "C2/m", "property": "relaxed structure and formation energy", "method": {"name": "r²SCAN", "program": "dft", "known_error": "On alloys and other crystals with few anions or none in our tests, it missed measured formation enthalpies by 0.05 eV per atom and volumes by 1.5% on average. Its competing phases and elements may have used any of our builds. Put on one zero, their energies agreed within 0.13 meV per atom in nine of ten, but about one magnetic run in fifty ended in another state."}, "notes": ["The hull is built from a list of measured and predicted phases of these elements, in the same method. Most of those were relaxed by a learned potential and then loosely by DFT, which in a few left the potential's cell as it was.", "The states at the Fermi level are averaged over about 0.1 eV.", "A label such as Ba1 counts that element's sites, in the structure's order.", "The formation energy is relative to bcc Ba, hcp Zn and tetragonal In.", "Our list of phases has no other structure of this formula, so none was compared."], "values": {"formation_energy_eV_per_atom": -0.327, "energy_above_hull_meV_per_atom": 72, "cohesive_energy_eV_per_atom": 2.19, "band_gap_eV": 0.0, "states_at_fermi_level_per_eV_per_atom": 0.74, "unenhanced_sommerfeld_coefficient_mJ_per_K2_per_mol_of_atoms": 1.73, "density_g_per_cm3": 5.59, "volume_Å3_per_atom": 29.8, "magnetic_order": "none", "dimensions_of_bonding": 3, "is_polar": false, "nearest_neighbours_Å": {"Zn–Zn": 2.73, "Zn–In": 2.75, "Ba–Zn": 3.31}, "neighbours": {"Ba1": "8 Zn (2 at 3.64, 4 at 3.68 and 2 at 3.73 Å) and 4 In at 3.84 Å", "Ba2": "8 Zn at 3.31 to 3.79 Å, 4 In (2 at 3.58, 1 at 3.69 and 1 at 3.72 Å) and 1 Ba at 3.75 Å", "Zn1": "3 In (2 at 2.75 and 1 at 2.95 Å), 6 Ba at 3.42 to 3.79 Å and 1 Zn at 3.77 Å", "Zn2": "2 Zn at 2.73 Å, 1 In at 2.84 Å and 6 Ba at 3.31 to 3.68 Å", "In": "4 Zn (2 at 2.75, 1 at 2.84 and 1 at 2.95 Å) and 6 Ba at 3.58 to 3.84 Å"}, "lowest_mixture_of_other_formulas": [{"formula": "BaZn5", "space_group": "Cmcm", "share_of_atoms": 0.533, "formation_energy_eV_per_atom": -0.26, "structure_is_from": "the Materials Project"}, {"formula": "BaIn", "space_group": "Cmcm", "share_of_atoms": 0.416, "formation_energy_eV_per_atom": -0.579, "structure_is_from": "the Materials Project"}, {"formula": "Ba28In11", "space_group": "Imm2", "share_of_atoms": 0.051, "formation_energy_eV_per_atom": -0.395, "structure_is_by_analogy": true}], "energy_above_that_mixture_meV_per_atom": 72}, "structure": {"cell": {"a": 12.729, "b": 4.769, "c": 9.447, "beta": 110.75}, "sites": [["Ba", "2a", 0, 0, 0], ["Ba", "4i", 0.3782, 0, 0.3157], ["Zn", "4i", 0.1178, 0, 0.4225], ["Zn", "4i", 0.2681, 0, 0.9418], ["In", "4i", 0.3316, 0, 0.6827]], "relaxed_in": "r²SCAN", "before_relaxation": {"source": "a calculated one from the Alexandria database", "space_group": "C2/m", "cell": {"a": 12.478, "b": 4.908, "c": 9.457, "beta": 109.32}, "sites": [["Ba", "2a", 0, 0, 0], ["Ba", "4i", 0.3704, 0, 0.3119], ["Zn", "4i", 0.0987, 0, 0.4243], ["Zn", "4i", 0.27, 0, 0.9384], ["In", "4i", 0.3355, 0, 0.6749]]}}, "notes_on_the_results": {"notes": ["DFT reaches this structure both by itself and after a learned potential has taken the relaxation's first steps. No distortion of lower symmetry was looked for, except any that an order of spins or orbitals brings, so the crystal may be unstable against one.", "No lower state came from starting with parallel spins."]}, "run_times": {"relaxation_and_ground_state": ["The learned potential PET-MAD, first guess at the structure, which DFT may not use (9 atoms): 10 s on 4 vCPUs (AMD EPYC).", "r²SCAN single point, 3 runs (9 atoms): from 13 s (120 k-points, light settings) to 25 s (36 k-points, spin-polarised) on 4 vCPUs (AMD EPYC), summing to 58 s.", "r²SCAN single point, 3 runs (9 atoms): from 6 s to 14 s (both of those: 120 k-points, spin-polarised, light settings) on 16 vCPUs (AMD EPYC), summing to 33 s.", "r²SCAN relaxation, 2 runs (9 atoms, 5 steps): 5 s (64 k-points) and 15 s (144 k-points) on 16 vCPUs (AMD EPYC).", "r²SCAN single point with band energies (9 atoms, 192 k-points, bands at 236 k-points): 14 s on 16 vCPUs (AMD EPYC).", "Together these used 22 vCPU-minutes."]}}